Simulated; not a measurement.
{"formula": "Rb3SrCd2F9", "space_group": "P-3m1", "property": "band gap", "method": {"name": "HSE06, without phonons or spin–orbit coupling, but for the values that name the coupling", "program": "dft"}, "values": {"band_gap_eV": 6.17, "gap_type": "direct", "valence_top_at": "Γ", "conduction_bottom_at": "Γ", "least_direct_gap_eV": 6.17, "band_gap_with_spin_orbit_eV": 6.16}, "structure": {"cell": {"a": 6.355, "c": 7.909}, "sites": [["Rb", "1a", 0, 0, 0], ["Rb", "2d", "1/3", "2/3", 0.3098], ["Sr", "1b", 0, 0, 0.5], ["Cd", "2d", "1/3", "2/3", 0.8397], ["F", "3e", 0.5, 0, 0], ["F", "6i", 0.1698, 0.8302, 0.6806]], "relaxed_in": "r²SCAN", "starting_structure": "a calculated one from the Alexandria database"}, "ground_state": {"method": "r²SCAN", "program": "dft", "energy_above_hull_meV_per_atom": 30, "band_gap_eV": 4.88, "magnetic_order": "none"}, "notes_on_the_results": {"notes": ["The valence bands are as high at L, to within 0.01 eV.", "The gap with spin–orbit coupling is HSE06's, less the 0.01 eV that the coupling takes from the gap in r²SCAN on this structure."], "on_the_method": {"known_error": "In our tests on 19 halides to which it gave over 6 eV, HSE06 was 2 eV narrower than the measured gap on average."}}, "run_times": {"this_property": ["HSE06 single point with band energies (15 atoms, 18 k-points, bands at 2 k-points): 23 s on 16 vCPUs (Intel Xeon).", "r²SCAN+SOC single point with band energies (15 atoms, 36 k-points, with a search for the band edges over many further k-points): 13 s on 16 vCPUs (Intel Xeon).", "Together these used 9.6 vCPU-minutes.", "Of these, the runs added for a study of the band edges with spin–orbit coupling (methods run: r²SCAN+SOC) used 3.5 vCPU-minutes.", "A calculation may also rest on runs that weren't added for it."]}}